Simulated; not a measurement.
{"formula": "Zr3TiBi4", "space_group": "Pmmn", "property": "orbital make-up of the electronic states", "method": {"name": "r²SCAN+rVV10, with Löwdin's projections of the states", "program": "our DFT code", "known_error": "In our tests on 61 crystals, our DFT code and VASP agreed within 0.05 eV on a centre and 1 point on a share nine times in ten, but another choice of orbitals often changes a share by 10 to 60% of itself, and typically moves a centre by 0.1 eV, or by 0.3 for an early metal's d and 0.7 for a metal's p."}, "notes": ["Our DFT code projects the states on free atoms' orbitals, made orthogonal by Löwdin's method, and our own script averages over energy, so counts and shares are approximate.", "A shell's centre is the mean energy of the middle 80% of its filled states, over all its element's atoms, and its marks are the means around their 10% and 90% points. Its count includes its share of the bonds, so a formally empty shell has one too.", "Energies are from the Fermi level, and states are counted down to −17 eV. A shell may have gaps between its marks, so its centre is a mean and needn't be a level. Weight in a distant band can pull a mark far out, and the centre too.", "Densities of states are of both spins, and are converged to about 5%, except beside narrow peaks and in dips. Those at the Fermi level are averaged over about 0.1 eV, so beside a steep edge they take in its tail.", "The rest of the states lies in shells that aren't named, such as most elements' outer s, or in no orbital, as between the atoms. Most metals' empty p shells aren't projected on, so their neighbours' counts and shares take in part of that weight.", "These states are calculated without spin–orbit coupling, which would split Bi 6p.", "The remaining notes are on the crystal's structure and ground state.", "r²SCAN+rVV10 can give a metal moments that are too large, or that the real one lacks, and can choose the wrong order."], "caution": "The crystal's structure or ground state is in some doubt; see the notes after the results.", "structure": {"origin_choice": 2, "cell": {"a": 5.622, "b": 11.238, "c": 6.291}, "sites": [["Zr", "2a", 0.25, 0.25, 0.1581], ["Zr", "4e", 0.25, 0.4999, 0.8432], ["Ti", "2b", 0.25, 0.75, 0.1561], ["Bi", "2a", 0.25, 0.25, 0.6817], ["Bi", "2b", 0.25, 0.75, 0.6864], ["Bi", "4e", 0.25, 0.5055, 0.3194]], "relaxed_in": "r²SCAN+rVV10", "starting_structure": "a calculated one from the Alexandria database"}, "values": {"filled_shells": {"Zr 4d": {"electrons_per_atom": 3.1, "centre_eV": -1.93, "lower_mark_eV": -5.9, "upper_mark_eV": -0.4}, "Ti 3d": {"electrons_per_atom": 2.9, "centre_eV": -1.38, "lower_mark_eV": -3.7, "upper_mark_eV": -0.3}, "Bi 6s": {"electrons_per_atom": 1.7, "centre_eV": -11.19, "lower_mark_eV": -12.2, "upper_mark_eV": -8.1}, "Bi 6p": {"electrons_per_atom": 3.5, "centre_eV": -2.92, "lower_mark_eV": -4.7, "upper_mark_eV": -1.2}}, "states_at_the_fermi_level_per_eV_per_atom": 0.54, "mean_states_per_eV_per_atom_in_ranges_from_the_fermi_level": {"−1.5 to 0 eV": 0.65, "−0.3 to 0 eV": 0.53, "0 to 0.3 eV": 0.56, "0 to 1.5 eV": 0.8}, "shares_at_the_fermi_level_percent": {"Zr 4d": 55, "Ti 3d": 20, "Bi 6p": 18, "Bi 6s": 2, "the rest": 5}, "states_at_the_fermi_level_per_eV_per_atom_of_its_element": {"Zr 4d": 0.79, "Ti 3d": 0.87, "Bi 6s": 0.02, "Bi 6p": 0.19}}, "ground_state": {"method": "r²SCAN+rVV10", "program": "our DFT code", "energy_above_hull_meV_per_atom": 84, "magnetic_order": "antiferromagnetic"}, "notes_on_the_results": {"notes": ["Within 1.5 eV of the Fermi level the density of states, per eV and atom and averaged over about 0.1 eV, is highest (1.22) at +1.30 eV. Within 1.5 eV of the Fermi level it is lowest (0.44) at −0.50 eV.", "The remaining notes are on the crystal's structure and ground state.", "In its magnetic order, a distortion shifts atoms by up to 0.02 Å, which is averaged out in the structure that is given."]}, "run_times": {"this_property": ["Our DFT code, r²SCAN+rVV10 single point with density of states (32 atoms, 96 k-points, 396-point k-mesh for the density of states, spin-polarised): 8.8 min on 16 vCPUs (Intel Xeon)."]}}